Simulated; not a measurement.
{"formula": "PdGeSbO6", "space_group": "C2/c", "property": "band gap and magnetic moments under pressure", "method": {"name": "r²SCAN, from cells of slightly less and more volume with the shape and atoms relaxed, at 0 K", "program": "dft", "known_error": "In our tests of r²SCAN on nine mostly stiff crystals without moments, the gap's dE/d ln V was on average 1.0 eV from the measured one and its dE/dP 7 meV per GPa, though a soft crystal's error per GPa can be many times that, and those tests say nothing of a magnet's slopes."}, "notes": ["The slopes leave out spin–orbit coupling, which can change them.", "The remaining notes are on the crystal's structure and ground state.", "r²SCAN can choose the wrong magnetic order, or give one to a crystal that really has none."], "caution": "The crystal's structure or ground state is in some doubt; see the notes after the results.", "values": {"gap_slope_with_pressure_meV_per_GPa": -13.6, "gap_slope_with_log_volume_eV": 2.28, "least_direct_gap_slope_with_log_volume_eV": 2.67, "log_moment_slope_with_log_volume": -0.01, "hydrostatic_bulk_modulus_GPa": 167}, "structure": {"cell": {"a": 5.018, "b": 8.853, "c": 8.819, "beta": 91.29}, "sites": [["Pd", "4a", 0, 0, 0], ["Ge", "4e", 0, 0.3466, 0.25], ["Sb", "4e", 0, 0.6796, 0.25], ["O", "8f", 0.15, 0.4948, 0.8675], ["O", "8f", 0.1734, 0.1969, 0.3642], ["O", "8f", 0.1867, 0.1601, 0.8713]], "relaxed_in": "r²SCAN", "starting_structure": "a calculated one from the Alexandria database"}, "ground_state": {"method": "r²SCAN", "program": "dft", "energy_above_hull_meV_per_atom": 78, "band_gap_eV": 0.37, "band_gap_with_spin_orbit_eV": 0.37, "magnetic_order": "ferromagnetic", "kind_of_order_is_decided_in_this_method": false}, "notes_on_the_results": {"notes": ["With 1% less and more volume (steps of 0.01 in ln V), and the shape and atoms relaxed, in the same magnetic order, the pressure changes by +1.72 and −1.63 GPa, which is a bulk modulus of 167 GPa. Each 1% of volume changes a by 0.19%, b by 0.23% and c by 0.58%, and the angles too.", "The r²SCAN gap changes by −22 meV when squeezed and by +23 meV when stretched, so dE/d ln V is 2.28 eV and dE/dP is −13.6 meV per GPa.", "The least direct gap changes by −26 meV when squeezed and by +27 meV when stretched, so its dE/d ln V is 2.67 eV and its dE/dP is −15.9 meV per GPa.", "The integral of the spin density's size, which is 0.12 μB per atom, changes by +0.01% when squeezed and by −0.01% when stretched, so d ln m/d ln V is −0.01. The net moment doesn't change.", "The remaining notes are on the crystal's structure and ground state.", "The crystal's relaxation began in space group P-31c with 18 atoms in the primitive cell, and didn't keep that symmetry.", "The magnetic order is undecided, since the lowest states are too close to rank with confidence.", "The gap depends on the order: in r²SCAN and on the same k-points, another state, with opposed spins and no net moment, has a gap that is 0.30 eV wider.", "Without a U, the gap in r²SCAN of a compound with moments on an open d shell can be several times too narrow."]}, "run_times": {"this_property": ["r²SCAN relaxation in a fixed cell, 7 runs (36 atoms, 100 k-points, spin-polarised): from 34 s (1 step) to 2.0 min (6 steps) on 16 vCPUs, summing to 9.5 min.", "r²SCAN single point, 3 runs (18 atoms, spin-polarised): from 11 s (180 k-points) to 14 s (245 k-points) on 16 vCPUs (AMD EPYC), summing to 37 s.", "r²SCAN single point with band energies, 3 runs (18 atoms, spin-polarised): from 16 s to 21 s (both of those: 180 k-points, bands at 48 k-points) on 16 vCPUs (AMD EPYC), summing to 58 s.", "Together these used 3.0 vCPU-hours."]}}